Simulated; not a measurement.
{"material": "amorphous Si₆₂Y₃₈ oxide", "nominal_atomic_percent": {"O": 64.41, "Si": 22.06, "Y": 13.52}, "how_its_cells_were_made": "The learned potential PET-MAD-S 1.6 cooled 6 melts of about 103 atoms (starting temperature 3700 to 4300 K) at 80 to 94 K/ps, with its pressure corrected to DFT's, to 45% of their starting temperature, and then to 300 K in a few ps. VASP, in r²SCAN+rVV10 without spin, then relaxed each glass's atoms and volume at 0 K. Springs kept the hot anions from pairing. So fast a quench leaves more disorder than a real glass has, and the composition may really crystallise or unmix.", "cell": "Number 4 of 6. One cell's values scatter about the glass's.", "atoms_in_the_cell": {"O": 65, "Si": 22, "Y": 14}, "structure": {"method": "A learned potential's quench, last relaxed in r²SCAN+rVV10 by our DFT code.", "cubic_cell_side_angstrom": 10.985, "positions_angstrom": {"O": [[10.71, 3.63, 7.27], [6.98, 0.16, 9.12], [9.48, 8.24, 6.72], [6.13, 4.13, 5.82], [4.34, 5.17, 10.68], [2.56, 7.37, 7.4], [10.9, 6.11, 7.98], [10.74, 1.17, 3.83], [2.85, 7.13, 2.7], [1.49, 1.21, 5.95], [5.45, 7.63, 3.23], [4.54, 7.7, 0.42], [6.63, 8.76, 8.28], [3.72, 9.91, 3.82], [2.09, 4.57, 7.46], [3.61, 2.74, 1.37], [1.71, 0.27, 8.16], [9.34, 10.69, 1.62], [1.18, 3.26, 4.31], [3.19, 9.35, 9.24], [4.91, 6.81, 8.8], [6.76, 0.37, 0.78], [0.68, 8.56, 8.71], [6.91, 8.86, 10.88], [9.3, 6.61, 0.26], [8.52, 4.95, 6.65], [0.6, 4.2, 9.68], [4.05, 5.48, 4.38], [0.82, 6.6, 4.36], [7.67, 1.43, 2.84], [3.15, 10.21, 6.41], [1.42, 4.94, 2.35], [5.26, 2.93, 3.58], [1.65, 10.22, 2.23], [8.8, 3.51, 3.99], [6.39, 6.56, 6.7], [8.66, 3.67, 9.0], [7.19, 4.41, 1.94], [6.17, 1.5, 5.66], [8.64, 2.24, 6.84], [5.98, 3.27, 10.51], [7.61, 6.42, 9.11], [1.12, 2.59, 0.68], [3.21, 2.97, 9.86], [5.58, 9.4, 5.62], [10.63, 1.69, 9.69], [3.65, 7.75, 5.18], [0.3, 7.35, 1.91], [10.56, 10.78, 6.99], [9.74, 3.53, 0.56], [4.23, 0.22, 1.76], [8.08, 10.64, 6.69], [2.51, 1.3, 3.54], [7.04, 9.9, 2.86], [7.5, 5.84, 4.37], [9.49, 5.46, 2.61], [4.18, 0.79, 8.46], [3.84, 2.99, 5.69], [0.95, 9.49, 5.51], [4.66, 4.05, 8.18], [8.96, 9.59, 9.34], [2.62, 0.65, 10.61], [2.52, 6.92, 9.92], [8.95, 7.98, 2.72], [9.21, 9.94, 4.67]], "Si": [[3.98, 9.36, 5.31], [7.35, 9.63, 9.59], [2.97, 10.94, 9.17], [0.62, 4.68, 8.13], [5.38, 2.81, 5.18], [4.08, 6.71, 10.31], [10.9, 2.98, 10.55], [8.09, 4.74, 3.22], [6.44, 7.14, 8.31], [9.42, 9.8, 6.29], [9.69, 6.9, 1.8], [2.65, 2.17, 0.21], [2.99, 10.89, 2.75], [4.07, 6.99, 3.77], [1.35, 10.66, 6.61], [1.17, 1.66, 4.43], [1.36, 6.48, 2.85], [7.83, 0.06, 1.95], [4.64, 3.85, 9.79], [7.17, 5.33, 5.91], [9.09, 3.65, 7.46], [2.2, 8.08, 8.83]], "Y": [[9.12, 0.77, 8.57], [0.62, 7.46, 6.27], [2.88, 2.45, 7.53], [7.91, 4.7, 10.73], [5.83, 2.17, 1.57], [3.14, 3.7, 3.35], [10.69, 3.48, 2.62], [8.45, 1.32, 4.85], [5.43, 9.33, 1.4], [3.91, 5.69, 6.78], [5.88, 10.89, 7.22], [7.3, 8.38, 4.24], [9.74, 7.57, 9.2], [10.68, 9.74, 2.94]]}}, "density": {"method": "The volume that VASP's r²SCAN+rVV10 gave after the learned potential's quench.", "known_error": "It was 4% from the measured density (root mean square) in 45 oxide glasses and dense films.", "g_per_cm3": 3.64}, "thermal_conductivity": {"method": "Calculated by the harmonic theory of Allen and Feldman, in r²SCAN+rVV10 without spin, by our plane-wave PAW DFT code. That relaxed the cell's atoms again at its volume, to 0.003 eV/Å, and found its force constants by perturbation theory, at 500 eV and Γ. They were interpolated to 4×4×4 wavevectors, with the long-ranged forces of the Born charges. A mode's diffusivity sums its couplings to the others by the heat flux, and we gave that sum's delta function a Gaussian's standard deviation of 1.3 meV, which is four spacings of the lower half of the modes. The modes have Bose–Einstein statistics, and the structure is frozen at every temperature. Anharmonicity, the long free paths of sound waves, any electrons' heat and a film's interfaces are left out.", "known_error": "It usually reads low, and it failed its check on films. For about 55 bulk oxide glasses at room temperature, it gave a median 0.8 of the measured value, and 0.65 to 1.1 for eight in ten. About a quarter of those were measured as diffusivities, which we multiplied by our own heat capacities. For 19 oxide and nitride films the median was 0.8 too, but that range was 0.5 to 1.6, and it predicted the changes between one laboratory's films no better than assuming none. In–Zn and In–Ga–Zn oxides read 0.45 to 0.75, and no oxide of Hf or Zr could be checked. Other temperatures are nearly unchecked, and the cold values can be much lower still, as Si₃N₄'s was at 100 K.", "at_300_k_w_per_m_k": 0.697, "along_x_y_and_z_at_300_k_w_per_m_k": [0.709, 0.723, 0.658], "by_temperature_w_per_m_k": {"100 K": 0.376, "150 K": 0.502, "200 K": 0.588, "250 K": 0.65, "300 K": 0.697, "400 K": 0.761, "500 K": 0.802, "600 K": 0.829}}, "dielectric_response": {"method": "Perturbation theory in r²SCAN+rVV10 by our DFT code, on a shifted 2×2×2 mesh, with the ions' part from the harmonic modes at Γ. One soft mode can dominate that part in a cell.", "known_error": "These weren't themselves checked against measurements. In 356 oxide cells both constants were a median 2% above those of a method in VASP, whose static constant erred by about 25% against measured oxides. That one was 1.6 to 1.8 times too high for five of nine films with much La or Zr, and only 0.4 to 0.6 of the four highest measured constants, those of Nb₂O₅, SrTa₂O₆, LaLuO₃ and a bismuth borate.", "electronic_dielectric_constant": 2.92, "static_dielectric_constant": 9.85, "mean_born_charges_e": {"O": -1.88, "Si": 3.23, "Y": 3.67}}, "run_times": ["r²SCAN+rVV10 relaxation, perturbation theory with a field and Allen–Feldman sums in our DFT code (101 atoms): 487 s on 16 vCPUs (AMD EPYC)."]}